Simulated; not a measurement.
{"step": "Ni(iPr-amd)2* → Ni(CH3CH(CH3)NC(CH3)NC(CH3)CH3)(iPr-amd)* + H*", "covered_by": "C2H5*, 8 in the cell, or 4.9 a nm²", "abbreviations": {"iPr-amd": "N,N'-diisopropylacetamidinate, C8H17N2"}, "face": "NiAl(110)", "about": "Part of a network of reactions for the thermal atomic layer deposition of NiAl on itself. The slab was cut from the crystal at rev-vdW-DF2's lattice (a = 2.881 Å), and is 6.2 Å thick, with its lowest 50% of atoms held and Al and Ni outermost. In rev-vdW-DF2 it had the lowest surface energy of 8 endings of 5 low-index faces that aren't polar, each in its smallest cell, at chemical potentials midway between those of the film's equilibria with its two neighbouring solids. In rev-vdW-DF2's tests of this slab with Cl, CO and an adatom, a finer k-mesh than the energies' moved an energy of adsorption by up to 0.02 eV (1.2%), a wider cell (where the site was the same) by 0.01 eV (1.1%), and more held layers by 0.04 eV (2.9%), where the percentages are of those energies' mean size.", "method": "Plane-wave PAW DFT in our DFT code. rev-vdW-DF2 made the structures and vibrations, from starts that learned potentials proposed, and r²SCAN+rVV10, optB88-vdW and RPBE are single points on those structures. optB88-vdW is close kin to rev-vdW-DF2, so their agreement shows little. RPBE has no dispersion, so it binds large fragments too weakly, to the slab and to each other. A star marks what is adsorbed. Energies are electronic, with no zero-point energy unless they say so. PET-MAD ran with D3 dispersion. The slab is Al56Ni56, with its lowest 56 atoms held, in a cell of 1.64 nm² by 27.5 Å, with a dipole correction. Its k-mesh is 2×2 shifted for structures and 3×3 for energies, which are extrapolated from a Gaussian smearing of 0.2 eV. Each energy had a search for lower electronic states. rev-vdW-DF2's also tested for a magnet, and the other methods have spin only where it found one. In a bond or a structure the slab's atoms are marked (s) and the layer's (l), and z is from the slab's highest atom under the layer alone. Atoms count as bonded within 1.22 times the sum of their covalent radii plus 0.1 Å, and hollows of different stacking aren't told apart. Wavenumbers are with the slab held still, so by the reduced mass the stretch of a bond to one of its atoms is too low, by up to about half where that atom is much the lighter. The layer is held still too, so the stretch of a heavy atom's bond to one of its light atoms can be several times too low. The layer's copies are spectators, and whatever the equation names is added to them. Every structure has that same count, which stay whole on the slab but are arranged anew, and its energy is taken against the layer alone, as its own search arranged it, which needn't be the lowest way. What is added can squeeze the spectators into the rest of a small cell, which can cost more than on a wide face at this coverage. Only a metal atom that is added, bare or in a complex, may bond to spectators, and not if one of its ligands is their like. Any other bond to one counts as another species, and so as another step. Whether such a layer would form, or last at a process's temperature, isn't tested here. Each reactant and product is at its lowest found, in a cell of its own with the whole layer. But Ni(iPr-amd)2* was sought by landing the free molecule, so a lower form may lie behind a barrier. A path may pass through such a form, and the values still count from the given one.", "the_layer_alone_in_rev-vdW-DF2": {"copies_by_their_bonds": {"C to 1 Al": 5, "C to 1 Al and 1 Ni": 2, "C to 1 Ni": 1}}, "search": "The learned potential PET-MAD began 18 scans and 40 guesses with the bonds half made, tried tops in 64 further arrangements of the spectators, and refined the lowest. A further search put DFT's top on the clean face among the spectators. DFT tried only the lowest few paths, and a lower one may exist. Moves between sites, of the spectators too, are taken to be faster than the step.", "known_errors": ["Against 15 barriers of small molecules on Ru, Rh, Ir and NiAl, derived from measurements (three are those of functionals that match molecular beams, one of them RPBE), the mean absolute error was 0.41 eV (46% of the mean size) in rev-vdW-DF2, 0.50 (55%) in r²SCAN+rVV10, 0.35 (39%) in optB88-vdW and 0.16 (18%) in RPBE. On average rev-vdW-DF2 put the 7 from the gas 0.56 eV (77%) too low, the 5 splittings on the surface 0.29 eV (31%) too low and the 3 recombinations 0.28 eV (22%) too high. In rev-vdW-DF2, 29 differences between them of over 0.2 eV (0.87 on average) were 58% off, and 86% had the right sign. So rev-vdW-DF2 missed our pass mark (0.2 eV and 25%, with differences under 50% off and 85% right in sign). RPBE met it. Trends between faces are barely tested. No measured case had a halogen, a precursor or a large ligand, or was on Mo or a silicide.", "In all 26 whole reactions that were checked against tabulated enthalpies (of metal halides, carbonyls and RuO₄), all four methods put the way from the gaseous precursor to the film too far uphill, by a mean 1.6 to 1.9 eV a molecule (47% to 57% of the mean size). Their spread doesn't show this error, and how it's shared among the steps is unknown.", "That check is of clean faces. Among spectators only two values were checked, water's binding among O on Ru and CO's barrier to burning among O on Rh (with 0.44 of a layer, against the measured 0.5), and the mean absolute error was 0.18 eV (20% of the mean size) in rev-vdW-DF2, 0.33 (37%) in r²SCAN+rVV10, 0.18 (21%) in optB88-vdW and 0.27 (30%) in RPBE. These are too few for a pass.", "A lower arrangement may exist. A fragment that is no step's reactant has seldom had such a start.", "Of 161 random states and tops on covered faces, a search twice as long from another seed found one lower by over 0.1 eV for 29 (18%), by 1.12 eV at most, and only a higher one for 25. It found one for 1 of the 2 that had none.", "In 14 random cases with no spin in the narrower cells, VASP's r²SCAN+rVV10 gave the saddles' heights over their two ends within 0.008 eV of this program's on average (1.0% of their mean size), and 0.04 eV at worst."], "outcome": "The top is a saddle that was converged on DFT's forces, with a negative curvature along its mode. DFT relaxations from its two sides gave the structures before and after it. Those could stop at 0.05 eV/Å, so either may be a shelf and no true minimum.", "top_above_the_reactants_eV": {"covered": {"rev-vdW-DF2": 1.65, "r²SCAN+rVV10": 1.62, "optB88-vdW": 1.68, "RPBE": 2.56, "range": "0.94 eV, 50% of their mean size (0.06 eV without RPBE)"}, "clean": {"rev-vdW-DF2": 1.16, "r²SCAN+rVV10": 1.13, "optB88-vdW": 1.22, "RPBE": 1.23}}, "top_above_the_free_molecule_eV": {"covered": {"rev-vdW-DF2": 0.72, "r²SCAN+rVV10": 0.62, "optB88-vdW": 0.34, "RPBE": 3.22, "range": "2.88 eV, 235% of their mean size (0.38 eV without RPBE)", "signs": "agree"}, "clean": {"rev-vdW-DF2": -0.91, "r²SCAN+rVV10": -1.1, "optB88-vdW": -1.14, "RPBE": 2.22}}, "rise_of_the_top_from_the_clean_face_eV": {"rev-vdW-DF2": 1.63, "r²SCAN+rVV10": 1.72, "optB88-vdW": 1.48, "RPBE": 1.0, "range": "0.72 eV, 49% of their mean size (0.24 eV without RPBE)", "signs": "agree"}, "rates": {"about": "By transition-state theory, at kT/h over the highest in free energy of the top and the two sides, with no tunnelling, diffusion or count of equivalent paths. Where two fragments meet, a constant is per site, and is to be multiplied by both coverages. The adsorbate's atoms vibrate harmonically on a rigid slab, with imaginary modes and those under 50 cm⁻¹ raised to that, which understates the entropy of what is loosely bound. They leave out the layer's own vibrations and the entropy of its arrangements. The products apart have no energy here, so no rise to them is counted.", "°C": [200, 300, 400], "forward": {"rev-vdW-DF2_zero_point_change_to_the_top_eV": -0.18, "rev-vdW-DF2_prefactor_over_the_top_at_300_°C_per_s": "1.1e+12", "log10_rate_constant_per_s": {"rev-vdW-DF2": [-3.6, -0.9, 1.1], "r²SCAN+rVV10": [-3.3, -0.6, 1.3], "optB88-vdW": [-4.0, -1.1, 0.9], "RPBE": [-13.3, -8.9, -5.7], "range": [10.0, 8.3, 7.0], "range_without_RPBE": [0.7, 0.5, 0.4]}}, "from_the_gas": {"about": "Of an ideal gas that is trapped at every collision, and then either leaves or takes this step, on 15 sites a nm². It assumes a free way to where the path begins, which may be a ready hole in the layer, so the real chance may be orders of magnitude lower.", "collisions_per_site_and_s_at_10_Pa": [4400.0, 4000.0, 3700.0], "log10_chance_per_collision_if_the_way_in_is_free": {"rev-vdW-DF2": [-13.6, -12.4, -11.5], "r²SCAN+rVV10": [-12.6, -11.5, -10.7], "optB88-vdW": [-9.5, -9.0, -8.6], "RPBE": [-40.3, -34.4, -30.2], "range": [30.8, 25.4, 21.6], "range_without_RPBE": [4.1, 3.4, 2.9]}}}, "in_rev-vdW-DF2": {"apart": {"Ni(iPr-amd)2*": "it lies clear of the slab"}, "along_the_path": {"before": {"eV_against_the_top_on_the_structures_mesh": -1.32, "parting_C19–H20_Å": 1.11, "bonded": "it lies clear of the slab"}, "top": {"eV_against_the_top_on_the_structures_mesh": 0.0, "parting_C19–H20_Å": 2.14, "bonded": "H to 1 Al"}, "after": {"eV_against_the_top_on_the_structures_mesh": -0.01, "parting_C19–H20_Å": 2.44, "bonded": "H to 1 Al"}}, "at_the_top": {"bonds_to_the_slab_Å": {"H20–Al(s)": [1.68]}, "own_bonds_Å": {"C2–C6": 1.49, "Ni1–N7": 1.89, "C6–N7": 1.32, "N7–C8": 1.47, "C8–C10": 1.53, "C8–C14": 1.53, "Ni1–N18": 1.94, "C6–N18": 1.37, "N18–C19": 1.34, "C19–C21": 1.5, "C19–C25": 1.48, "C29–C33": 1.5, "Ni1–N34": 1.95, "C33–N34": 1.34, "N34–C35": 1.47, "C35–C37": 1.53, "C35–C41": 1.53, "Ni1–N45": 1.9, "C33–N45": 1.32, "N45–C46": 1.45, "C46–C48": 1.53, "C46–C52": 1.53}, "bader_charge_e": -0.21, "bader_charges_e": {"Ni1": 0.84, "C2": 0.01, "C6": 0.97, "N7": -1.1, "C8": 0.37, "C10": 0.03, "C14": 0.02, "N18": -1.18, "C19": 0.53, "C21": 0.01, "C25": -0.0, "C29": 0.01, "C33": 1.02, "N34": -1.08, "C35": 0.37, "C37": 0.03, "C41": 0.02, "N45": -1.15, "C46": 0.39, "C48": 0.03, "C52": 0.03}, "work_function_eV": {"the_layer_alone": 4.01, "with_it": 2.92}, "wavenumbers_cm-1": "68i 16 30 36 45 46 52 59 72 74 80 93 98 105 110 127 135 138 150 157 175 183 192 207 218 223 225 234 240 247 249 263 269 274 287 294 296 316 336 352 363 379 400 410 431 440 457 458 485 532 544 555 560 589 618 688 733 796 802 818 823 869 876 895 897 899 916 921 922 922 927 929 953 993 994 1002 1003 1014 1042 1078 1101 1104 1105 1122 1132 1149 1156 1160 1177 1247 1294 1297 1307 1309 1317 1319 1327 1332 1339 1340 1343 1344 1345 1347 1353 1361 1364 1368 1394 1403 1404 1414 1415 1422 1424 1427 1429 1430 1432 1433 1435 1441 1441 1442 1450 1453 1454 1457 1469 1489 1530 1545 2767 2831 2873 2885 2910 2936 2938 2938 2943 2944 2946 2948 2952 2958 2958 2997 2997 3001 3005 3005 3011 3012 3015 3022 3026 3032 3035 3045 3047 3050 3066 3070 3094", "to_the_nearest_spectators_Å": ["H26–H(l) 2.12", "H5–H(l) 2.19", "H5–H(l) 2.19"], "structure_Å": "Ni1 0.00 0.00 5.62; C2 -2.52 -2.48 4.02; H3 -2.12 -3.50 4.07; H4 -3.51 -2.48 4.51; H5 -2.66 -2.21 2.97; C6 -1.58 -1.52 4.66; N7 -0.62 -1.78 5.53; C8 -0.51 -2.97 6.39; H9 0.26 -2.69 7.13; C10 -1.81 -3.21 7.17; H11 -2.14 -2.29 7.67; H12 -1.64 -3.98 7.95; H13 -2.61 -3.58 6.52; C14 -0.02 -4.24 5.69; H15 -0.76 -4.65 4.99; H16 0.18 -5.01 6.45; H17 0.91 -4.06 5.13; N18 -1.46 -0.19 4.35; C19 -2.21 0.57 3.54; H20 -1.75 -0.18 1.59; C21 -3.67 0.37 3.31; H22 -3.91 0.43 2.23; H23 -4.21 1.20 3.80; H24 -4.07 -0.57 3.71; C25 -1.68 1.91 3.18; H26 -2.26 2.70 3.69; H27 -0.62 2.01 3.43; H28 -1.82 2.09 2.08; C29 2.52 2.35 7.38; H30 2.71 2.04 8.41; H31 2.18 3.39 7.38; H32 3.48 2.32 6.84; C33 1.53 1.45 6.69; N34 0.43 1.85 6.03; C35 -0.36 2.98 6.54; H36 0.04 3.28 7.52; C37 -1.81 2.55 6.78; H38 -2.40 3.38 7.19; H39 -2.29 2.23 5.84; H40 -1.85 1.71 7.48; C41 -0.28 4.21 5.62; H42 -0.85 5.05 6.05; H43 -0.68 3.99 4.63; H44 0.77 4.54 5.50; N45 1.63 0.13 6.60; C46 2.77 -0.65 7.02; H47 3.66 0.01 6.99; C48 3.02 -1.80 6.04; H49 2.21 -2.54 6.10; H50 3.07 -1.43 5.01; H51 3.97 -2.32 6.28; C52 2.60 -1.16 8.46; H53 1.71 -1.81 8.53; H54 2.47 -0.33 9.16; H55 3.48 -1.75 8.77; Al(s) -1.73 -0.09 -0.09; H(l) -3.35 4.28 2.77; H(l) -4.79 -2.58 2.58; H(l) -1.02 -2.39 1.54"}}, "notes": ["Ni(iPr-amd)2* is bound differently on the clean face (Ni to 2 Al and 2 Ni; N to 1 Al (×2)), so the two faces' values are of unlike states.", "The two faces' tops are bound in unlike ways, so their difference includes a change of path.", "In RPBE the reactant lies above the free molecule at this structure, so barriers and rates from that state mean little there."], "run_times": ["a search for a fragment's layers with the learned potential PET-MAD (238 atoms): 16,288 s on 16 vCPUs (Intel Xeon).", "anneals by molecular dynamics, and relaxations with a learned potential, and not DFT (168 atoms): 111 s on one shared H100.", "relaxations with a learned potential, and not DFT (168 atoms): 2 s on one shared H100.", "rev-vdW-DF2 relaxation of a slab in our DFT code, 4 runs (168 atoms): 403 to 676 s each on 16 vCPUs (AMD EPYC, Intel Xeon).", "rev-vdW-DF2 single point on a slab in our DFT code, with a search for lower electronic states, 3 runs (168 atoms): 129 to 836 s each on 16 vCPUs (AMD EPYC, Intel Xeon).", "a search for a fragment's poses with the learned potential PET-MAD (167 atoms): 935 s on 16 vCPUs (AMD EPYC).", "a search for a step's saddles with the learned potential PET-MAD, 3 runs (167 to 223 atoms): 2,987 to 4,583 s each on 16 vCPUs (AMD EPYC, Intel Xeon).", "a search for a fragment's poses among spectators with the learned potential PET-MAD (223 atoms): 2,015 s on 16 vCPUs (AMD EPYC).", "rev-vdW-DF2 search for a saddle and its ends in our DFT code, with the learned potential PET-MAD choosing the steps (223 atoms): 8,373 s on 16 vCPUs (Intel Xeon).", "r²SCAN+rVV10 single point on a slab in our DFT code, with a search for lower electronic states (168 atoms): 371 s on 16 vCPUs (AMD EPYC).", "optB88-vdW single point on a slab in our DFT code, with a search for lower electronic states (168 atoms): 185 s on 16 vCPUs (Intel Xeon).", "RPBE single point on a slab in our DFT code, with a search for lower electronic states (168 atoms): 142 s on 16 vCPUs (Intel Xeon).", "rev-vdW-DF2 single point on a slab in our DFT code, with a search for lower electronic states (223 atoms): 316 s on 32 vCPUs (AMD EPYC).", "r²SCAN+rVV10 single point on a slab in our DFT code, with a search for lower electronic states (223 atoms): 259 s on 32 vCPUs (AMD EPYC).", "optB88-vdW single point on a slab in our DFT code, with a search for lower electronic states (223 atoms): 177 s on 32 vCPUs (Intel Xeon).", "RPBE single point on a slab in our DFT code, with a search for lower electronic states (223 atoms): 63 s on 32 vCPUs (AMD EPYC).", "rev-vdW-DF2 force constants of an adsorbate by finite differences in our DFT code, 10 runs (223 atoms): 1,048 to 2,732 s each on 16 vCPUs (AMD EPYC, Intel Xeon)."]}